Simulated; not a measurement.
{"formula": "Mn2I3Cl", "space_group": "C2/m", "property": "effective masses", "method": {"name": "r²SCAN+U+rVV10 without spin–orbit coupling or phonons, as the bare bands' conductivity masses, averaged over each edge's carriers at 300 K", "program": "The DFT code and BoltzTraP2 26.3.1", "known_error": "We have no test on magnets, whose masses depend strongly on the functional and the U."}, "notes": ["The layers lie in the bc plane.", "A carrier's mass is the harmonic mean over directions.", "The distance to the next band is the least at one k-point, among the states within 0.1 eV of the edge.", "Spin–orbit coupling on its heavy atoms can change the masses markedly.", "The moments are held in their order, which a real crystal may have lost at 300 K. Another order, even of nearly the same energy, can halve or double a heavy mass.", "Values are capped at 50 mₑ. A heavier mass is only rough, and the interpolation's noise can make it far too light.", "These masses can depend strongly on the U, and with the same U two codes differed by a quarter in one of our tests. Real carriers in such a crystal may hop as small polarons, which are left out.", "Coordinates of k are in the reciprocal axes of the conventional cell.", "The remaining notes are on the crystal's structure and ground state.", "In our tests on five chlorides and bromides, the gap in r²SCAN with a U was up to 1.5 eV too narrow.", "r²SCAN+U+rVV10 can choose the wrong magnetic order, or give one to a crystal that really has none."], "structure": {"cell": {"a": 17.825, "b": 4.054, "c": 13.805, "beta": 128.85}, "sites": [["Mn", "4i", 0.2446, 0, 0.1232], ["Mn", "4i", 0.2541, 0, 0.6319], ["I", "4i", 0.1192, 0, 0.1871], ["I", "4i", 0.3715, 0, 0.5464], ["I", "4i", 0.3752, 0, 0.0705], ["Cl", "4i", 0.167, 0, 0.7258]], "relaxed_in": "r²SCAN+U+rVV10 (U = 1.7 eV on Mn)", "starting_structure": "a calculated one from the Alexandria database"}, "values": {"electron_mass_mₑ": 1.6, "electron_masses_by_direction_mₑ": {"along b": 0.53, "normal to the ab plane": 30, "along a": "over 50"}, "electron_mass_within_layers_mₑ": 1.1, "electron_density_of_states_mass_mₑ": 4.5, "effective_density_of_conduction_states_at_300_K_per_cm3": 2.4e+20, "conduction_bottom_at": "zone-boundary point k = (1, 0, 0)", "distance_to_the_next_conduction_band_of_its_spin_eV": 0.23, "hole_mass_mₑ": 0.99, "hole_masses_by_direction_mₑ": {"along b": 0.33, "at 11° from c": 36, "at 11° from the normal to the bc plane": "over 50"}, "hole_mass_within_layers_mₑ": 0.66, "hole_density_of_states_mass_mₑ": 3.8, "effective_density_of_valence_states_at_300_K_per_cm3": 1.9e+20, "valence_top_at": "Γ", "distance_to_the_next_valence_band_of_its_spin_eV": 0.2}, "ground_state": {"method": "r²SCAN+U+rVV10", "program": "dft", "energy_above_hull_meV_per_atom": 21, "magnetic_order": "antiferromagnetic"}, "notes_on_the_results": {"notes": ["The conduction band comes within 0.02 eV of its bottom at the zone-boundary point k = (0, 0, 0.5) too.", "Electrons, whose edge lies at the zone-boundary point k = (1, 0, 0): 0.53 mₑ along b, 30.4 normal to the ab plane and over 670 along a, with a harmonic mean of 1.57. Within the layers the mass runs from 0.53 mₑ along b to 47.2 along c, with a harmonic mean of 1.05. Their band comes within 0.02 eV of that edge at the zone-boundary point k = (0, 0, 0.5), where the gap counts as direct. Their density-of-states mass, with all bands and valleys, is 4.53 mₑ. At the edge's own wavevector, the next band of its spin lies 0.31 eV higher. Among the states within 0.1 eV of the edge, that vertical distance falls to about 0.23 eV.", "The valence band comes within 0.02 eV of its top at the zone-boundary point k = (0, 0, 0.5) too.", "Holes, whose edge lies at Γ: 0.33 mₑ along b, 36.4 at 11° from c and 81 at 11° from the normal to the bc plane, with a harmonic mean of 0.99. Within the layers the mass runs from 0.33 mₑ along b to 37.2 along c, with a harmonic mean of 0.66. Their band comes within 0.02 eV of that edge at the zone-boundary point k = (0, 0, 0.5), where the gap counts as direct. Their density-of-states mass, with all bands and valleys, is 3.81 mₑ. At the edge's own wavevector, the next band of its spin lies 0.30 eV lower. Among the states within 0.1 eV of the edge, that vertical distance falls to about 0.20 eV."]}, "run_times": {"this_property": ["r²SCAN+U+rVV10 single point with band energies, 7 runs (12 atoms, 120 k-points, spin-polarised): from 22 s (bands at 40 k-points) to 2.2 min (bands at 320 k-points) on 16 vCPUs, summing to 9.8 min.", "BoltzTraP2, band interpolation and Boltzmann transport (12 atoms, 12 bands, 767 irreducible k-points): 24 s on 4 vCPUs (AMD EPYC).", "Together these used 2.6 vCPU-hours."]}}